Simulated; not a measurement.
{"formula": "HfZn2", "space_group": "Fd-3m", "property": "the elastic constants, and the bulk, shear and Young's moduli, in a hybrid", "method": {"name": "small strains in a hybrid, starting from the crystal as relaxed in r²SCANh", "program": "dft", "run_in": "r²SCANh", "in_general": "The crystal is strained slightly along each independent direction, in the hybrid that relaxed it and its own magnetic order. Each cell's atoms are relaxed on a coarse k-mesh, and r²SCAN's change of stress on a fine one corrects for that, except in a magnetic or correlated insulator, or where a strain nearly closes r²SCAN's gap. The moduli are Hill's means at 0 K. The DFT code relaxes the crystal and each strained cell's atoms, and gives the stresses. Our own scripts combine them and fit the constants."}, "caution": "Some of these results are doubtful; see the notes after them.", "structure": {"origin_choice": 2, "cell": {"a": 7.302}, "sites": [["Hf", "8a", 0.125, 0.125, 0.125], ["Zn", "16d", 0.5, 0.5, 0.5]], "relaxed_in": "r²SCANh", "starting_structure": "a measured one from the Crystallography Open Database"}, "values": {"bulk_modulus_in_GPa": 121, "shear_modulus_in_GPa": 82, "Young's_modulus_in_GPa": 201}, "notes_on_the_results": {"notes": ["The DFT code strained the relaxed crystal in r²SCANh. Its largest moment is 0.69 μB. Its stresses are corrected for a coarse k-mesh by runs of r²SCAN. r²SCAN has next to no gap there, so a second coarse mesh checks that correction. With unscreened exchange a metal's shear constants may be further off. HSE06 is poor for d metals. In a magnetic alloy or element, r²SCANh has several states of the d orbitals, and one of lower symmetry may lie below this one. In our tests in HSE06 one did in four of eight such metals, by 0.04 to 0.21 eV per atom.", "Elastic constants in GPa (atoms relaxed under strains of about 2%): C₁₁ = 221, C₁₂ = 71.0, C₄₄ = 87.3.", "A polycrystal, by Hill's mean: bulk modulus 121 GPa, shear modulus 82.1 GPa, Young's modulus 201 GPa, Poisson's ratio 0.22.", "With 216 k-points on the coarse mesh in place of 125, the bulk and shear moduli are 121 and 81.9 GPa, and single strains' stiffnesses move by up to 1%.", "Held at r²SCANh's lattice and not its own, and with its atoms relaxed, r²SCAN gives a bulk modulus of 119 GPa and a shear modulus of 75.5 GPa."], "on_the_method": {"caveats": ["The DFT code strained the relaxed crystal in r²SCANh. Its largest moment is 0.69 μB. Its stresses are corrected for a coarse k-mesh by runs of r²SCAN.", "With 216 k-points on the coarse mesh in place of 125, the bulk and shear moduli are 121 and 81.9 GPa, and single strains' stiffnesses move by up to 1%.", "r²SCAN has next to no gap there, so a second coarse mesh checks that correction. With unscreened exchange a metal's shear constants may be further off. HSE06 is poor for d metals. In a magnetic alloy or element, r²SCANh has several states of the d orbitals, and one of lower symmetry may lie below this one. In our tests in HSE06 one did in four of eight such metals, by 0.04 to 0.21 eV per atom."]}}, "run_times": {"this_calculation": ["r²SCAN relaxation in a fixed cell for the elastic constants, 3 runs (6 atoms, 13×13×13 k-mesh, spin-polarised): from 14 s (1 step) to 89 s (3 steps) on 16 vCPUs (AMD EPYC), summing to 3.1 min.", "r²SCANh relaxation in a fixed cell for the elastic constants, 3 runs (6 atoms, 5×5×5 k-mesh, spin-polarised): from 49 s (1 step) to 7.4 min (3 steps) on 16 vCPUs (AMD EPYC), summing to 11 min.", "r²SCAN single point for the elastic constants, 6 runs (6 atoms, spin-polarised): from 10 s (5×5×5 k-mesh) to 33 s (13×13×13 k-mesh) on 4 vCPUs (AMD EPYC), summing to 2.1 min.", "r²SCAN single point for the elastic constants, 2 runs (6 atoms, 13×13×13 k-mesh, spin-polarised): 26 to 44 s each on 16 vCPUs (AMD EPYC).", "r²SCANh single point for the elastic constants, 2 runs (6 atoms, 6×6×6 k-mesh, spin-polarised): 2.5 to 2.8 min each on 16 vCPUs (AMD EPYC).", "Together these used 5.6 vCPU-hours."]}}